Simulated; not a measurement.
{"formula": "MgTiO3", "space_group": "R3c", "property": "piezoelectric response", "method": {"name": "r²SCAN, from the Berry phases and stresses of strained cells, the Born charges and the vibrations at Γ, at 0 K", "program": "dft", "known_error": "In our tests of r²SCAN on three crystals like wurtzite, d₃₃ was 2 to 20% from the measured one, and a soft crystal's coefficients, or those whose electrons' and atoms' parts largely cancel, can be much further off."}, "notes": ["The coefficients are the independent ones of one domain, in Voigt's notation, with x along a and y in the plane of a and b. e is for a held strain, and d for a free crystal.", "The remaining notes are on the crystal's structure and ground state.", "In a wide-gap oxide of Ti, V, Nb, Ta, Mo or W, the gap in r²SCAN is typically 0 to 15% below the measured edge of absorption, by our tests."], "caution": "The crystal's structure or ground state is in some doubt; see the notes after the results.", "values": {"largest_longitudinal_e_C_per_m2": 2.87, "largest_longitudinal_d_pC_per_N": 18.7, "largest_shear_d_pC_per_N": 37.4, "size_of_hydrostatic_d_pC_per_N": 6.7, "largest_longitudinal_g_mV_m_per_N": 73.5, "largest_thickness_coupling_k2_percent": 14.6, "largest_shear_thickness_coupling_k2_percent": 27.2, "largest_clamped_film_e31f_C_per_m2": 2.28, "largest_harvesting_figure_GPa": 22.0, "e_C_per_m2": {"e15": 2.28, "e22": 0.9, "e31": 0.55, "e33": 2.03}, "d_pC_per_N": {"d15": 33.8, "d22": 8.0, "d31": -0.4, "d33": 7.5}, "elastic_constants_GPa": {"C11": 333, "C12": 129, "C13": 97.4, "C33": 281, "C44": 77.7, "C14": 21.7}}, "structure": {"cell": {"a": 5.069, "c": 13.743}, "sites": [["Mg", "6a", 0, 0, 0], ["Ti", "6a", 0, 0, 0.2141], ["O", "18b", 0.0425, 0.3465, 0.2734]], "relaxed_in": "r²SCAN", "starting_structure": "a calculated one from the Materials Cloud three-dimensional crystals database, as copied in the data set Massive Atomic Diversity"}, "ground_state": {"method": "r²SCAN", "program": "dft", "energy_above_hull_meV_per_atom": 21, "magnetic_order": "none"}, "notes_on_the_results": {"notes": ["The longitudinal e is largest in size along (x, y, z) = (0.00, 0.77, 0.64), at +2.87 C/m². Of that, −0.10 comes from the electrons with the atoms held, and +2.97 from the atoms' shifts.", "A plate's most nearly longitudinal thickness vibration has a coupling k² of up to 14.6%, with the plate's normal along (x, y, z) = (0.00, 0.71, 0.70). Along it, the static permittivity with the cell held is 20.7, and the stiffness against stretching is 258 GPa. A shear thickness vibration's k² is up to 27.2%, with the normal along a.", "In a film that its substrate holds in the plane, the transverse coefficient e₃₁,f, which is the charge on its faces for a stretch in the plane, is up to 2.28 C/m² in size, with the film's normal along (x, y, z) = (0.35, 0.78, 0.53). The harvesting figure e₃₁,f²/ε is up to 22.0 GPa, with the normal along (x, y, z) = (0.37, 0.72, 0.59), where the film's relative permittivity is 26.2.", "In size, the largest longitudinal d is 18.7 pC/N, along (x, y, z) = (0.00, 0.84, 0.54). The largest voltage coefficient g of a plate with electrodes on its faces, which is d over the free crystal's permittivity, both along its normal, is 73.5 mV m/N, along (x, y, z) = (0.00, 0.74, 0.68). The largest shear coefficient of any cut is 37.4 pC/N in size, with the field along a, and the shear in a plane that contains the field. The hydrostatic coefficient, which is the polarisation that an equal pressure on all sides gives, is 6.7 pC/N in size. For a field along the polar axis, in whichever sense gives the larger result, the least of the three principal strain coefficients is −0.4 pC/N. That is no further from zero than its error of 0.8 pC/N, so its sign isn't settled.", "The remaining notes are on the crystal's structure and ground state.", "The crystal lies 21 meV per atom above another structure of this formula, a measured one (COD 9003758) in space group R-3."]}, "run_times": {"this_property": ["r²SCAN DFPT Γ-point phonons, permittivity and Born charges with their ground state (10 atoms, 108 k-points, 144-point k-mesh for the field's response in a reduced basis): 2.5 min on 16 vCPUs (Intel Xeon).", "r²SCAN single point with Berry-phase polarisation, 5 runs (10 atoms, 5×5×5 k-mesh): 9 to 26 s each on 4 vCPUs, summing to 93 s.", "Together these used 47 vCPU-minutes."]}}